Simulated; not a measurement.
{"formula": "Li4NiWO6", "space_group": "C2", "property": "effective masses", "method": {"name": "r²SCAN+U without spin–orbit coupling or phonons, as the bare bands' conductivity masses, averaged over each edge's carriers at 300 K", "program": "The DFT code and BoltzTraP2 26.3.1", "known_error": "We have no test on magnets, whose masses depend strongly on the functional and the U."}, "notes": ["A carrier's mass is the harmonic mean over directions.", "The distance to the next band is the least at one k-point, among the states within 0.1 eV of the edge.", "A density-of-states mass is that of one band with both spins which would hold as many carriers.", "Spin–orbit coupling on its heavy atoms can change the masses markedly.", "The moments are held in their order, which a real crystal may have lost at 300 K. Another order, even of nearly the same energy, can halve or double a heavy mass.", "These masses can depend strongly on the U, and with the same U two codes differed by a quarter in one of our tests. Real carriers in such a crystal may hop as small polarons, which are left out.", "Coordinates of k are in the reciprocal axes of the conventional cell.", "The remaining notes are on the crystal's structure and ground state.", "In our tests on oxides of divalent Mn or Ni, the gap in r²SCAN with a U was mostly too narrow, by up to 1.8 eV.", "r²SCAN+U can choose the wrong magnetic order, or give one to a crystal that really has none."], "caution": "The crystal's structure or ground state is in some doubt; see the notes after the results.", "values": {"electron_mass_mₑ": 2.6, "electron_masses_by_direction_mₑ": {"at 2° from the normal to the bc plane": 2.1, "along b": 2.7, "at 2° from c": 3.4}, "electron_density_of_states_mass_mₑ": 3.0, "effective_density_of_conduction_states_at_300_K_per_cm3": 1.3e+20, "conduction_bottom_at": "zone-boundary point k = (0.5, 0.5, −0.5)", "distance_to_the_next_conduction_band_of_its_spin_eV": 0.18, "distance_to_the_conduction_bottom_of_the_other_spin_eV": 0.05, "hole_mass_mₑ": 2.9, "hole_masses_by_direction_mₑ": {"at 2° from [101]": 1.8, "along b": 2.8, "at 3° from [10−1]": 7.5}, "hole_density_of_states_mass_mₑ": 2.5, "effective_density_of_valence_states_at_300_K_per_cm3": 9.8e+19, "valence_top_at": "zone-boundary point k = (0, 1, 0)", "distance_to_the_next_valence_band_of_its_spin_eV": 0.09, "distance_to_the_valence_top_of_the_other_spin_eV": 0.47}, "structure": {"cell": {"a": 5.097, "b": 8.807, "c": 5.082, "beta": 109.79}, "sites": [["Li", "2a", 0, 0, 0], ["Li", "2a", 0, 0.3191, 0], ["Li", "2a", 0, 0.6706, 0], ["Li", "2b", 0, 0.1622, 0.5], ["Ni", "2b", 0, 0.83, 0.5], ["W", "2b", 0, 0.4961, 0.5], ["O", "4c", 0.2289, 0.653, 0.7351], ["O", "4c", 0.2325, 0.4944, 0.2715], ["O", "4c", 0.2365, 0.343, 0.7343]], "relaxed_in": "r²SCAN+U (U = 2.4 eV on Ni and 3 eV on W)", "starting_structure": "a calculated one from the Open Quantum Materials Database"}, "ground_state": {"method": "r²SCAN+U", "program": "dft", "energy_above_hull_meV_per_atom": 21, "magnetic_order": "ferromagnetic", "kind_of_order_is_decided_in_this_method": false}, "notes_on_the_results": {"notes": ["The remaining notes are on the crystal's structure and ground state.", "The magnetic order is undecided, since the lowest states are too close to rank with confidence.", "The gap depends on the order: in r²SCAN+U and on the same k-points, another state, with opposed spins and no net moment, has a gap that is 0.17 eV wider."]}, "run_times": {"this_property": ["r²SCAN+U single point with band energies, 5 runs (12 atoms, 450 k-points, spin-polarised): from 12 s (bands at 41 k-points) to 62 s (bands at 320 k-points) on 16 vCPUs, summing to 3.0 min.", "BoltzTraP2, band interpolation and Boltzmann transport (12 atoms, 9 bands, 450 irreducible k-points): 13 s on 4 vCPUs (AMD EPYC).", "Together these used 49 vCPU-minutes."]}}